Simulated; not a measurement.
{"formula": "C36H44", "space_group": "P-1", "property": "band gap", "method": {"name": "HSE06, without phonons or spin–orbit coupling, but for the values that name the coupling", "program": "dft", "known_error": ""}, "notes": ["Coordinates of k are in the reciprocal axes of the conventional cell."], "values": {"band_gap_eV": 3.02, "gap_type": "indirect", "valence_top_at": "zone-boundary point k = (0.5, 0, 0.5)", "conduction_bottom_at": "zone-boundary point k = (0, 0.5, 0.5)", "least_direct_gap_eV": 3.09, "least_direct_gap_at": "zone-boundary point k = (0.5, 0, 0.5)", "band_gap_with_spin_orbit_eV": 3.02}, "structure": {"cell": {"a": 8.208, "b": 8.773, "c": 9.025, "alpha": 87.66, "beta": 79.12, "gamma": 86.61}, "sites": [["C", "2i", 0.0013, 0.2757, 0.0579], ["C", "2i", 0.0161, 0.1655, 0.8149], ["C", "2i", 0.0615, 0.9168, 0.2947], ["C", "2i", 0.0714, 0.8085, 0.0358], ["C", "2i", 0.0972, 0.6999, 0.4879], ["C", "2i", 0.1592, 0.3356, 0.0128], ["C", "2i", 0.1717, 0.2218, 0.7692], ["C", "2i", 0.182, 0.8108, 0.3677], ["C", "2i", 0.2225, 0.5853, 0.5406], ["C", "2i", 0.2297, 0.4233, 0.1132], ["C", "2i", 0.2393, 0.8735, 0.9835], ["C", "2i", 0.2483, 0.3063, 0.8635], ["C", "2i", 0.3272, 0.8327, 0.8255], ["C", "2i", 0.3844, 0.4727, 0.0603], ["C", "2i", 0.41, 0.3621, 0.8109], ["C", "2i", 0.4072, 0.1655, 0.3663], ["C", "2i", 0.4744, 0.4419, 0.9102], ["C", "2i", 0.5006, 0.8936, 0.7846], ["H", "2i", 0.0044, 0.6397, 0.4436], ["H", "2i", 0.0364, 0.0365, 0.6165], ["H", "2i", 0.0286, 0.7645, 0.5836], ["H", "2i", 0.0646, 0.7012, 0.8288], ["H", "2i", 0.1274, 1.0138, 0.2375], ["H", "2i", 0.1667, 0.5145, 0.637], ["H", "2i", 0.1588, 0.4464, 0.2251], ["H", "2i", 0.2256, 0.9983, 0.9915], ["H", "2i", 0.239, 0.2003, 0.6556], ["H", "2i", 0.2638, 0.8793, 0.418], ["H", "2i", 0.2531, 0.8763, 0.7421], ["H", "2i", 0.2629, 0.7455, 0.2793], ["H", "2i", 0.2779, 0.5086, 0.4499], ["H", "2i", 0.2793, 0.1304, 0.3934], ["H", "2i", 0.3211, 0.8359, 0.0624], ["H", "2i", 0.3235, 0.6432, 0.5741], ["H", "2i", 0.3379, 0.7082, 0.8169], ["H", "2i", 0.4026, 0.2904, 0.3645], ["H", "2i", 0.4292, 0.1418, 0.1268], ["H", "2i", 0.4731, 0.3397, 0.6964], ["H", "2i", 0.4699, 0.1249, 0.4585], ["H", "2i", 0.492, 0.0189, 0.7819]], "relaxed_in": "r²SCAN+rVV10", "starting_structure": "a measured one from the Crystallography Open Database"}, "ground_state": {"method": "r²SCAN+rVV10", "program": "dft", "energy_above_hull_meV_per_atom": 100, "band_gap_eV": 2.46, "magnetic_order": "none"}, "notes_on_the_results": {"notes": ["Spin–orbit coupling doesn't change the gap in r²SCAN on this structure, and so is taken not to change HSE06's."]}, "run_times": {"this_property": ["HSE06 single point with band energies (80 atoms, 18 k-points, bands at 7 k-points): 39 s on 32 vCPUs (Intel Xeon).", "r²SCAN single point, 2 runs (80 atoms): 14 s (3×3×3 k-mesh) and 17 s (72 k-points) on 16 vCPUs.", "r²SCAN single point with band energies, 3 runs (80 atoms, 3×3×3 k-mesh): from 30 s (bands at 15 k-points) to 55 s (bands at 96 k-points) on 16 vCPUs (Intel Xeon), summing to 2.0 min.", "r²SCAN+SOC single point with band energies (80 atoms, 3×3×3 k-mesh, with a search for the band edges over many further k-points): 59 s on 16 vCPUs (Intel Xeon).", "Together these used 77 vCPU-minutes.", "Of these, the runs added for a study of the band edges with spin–orbit coupling (methods run: r²SCAN, r²SCAN+SOC) used 56 vCPU-minutes.", "A calculation may also rest on runs that weren't added for it."]}}